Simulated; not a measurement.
{"formula": "SrSnSiO5", "space_group": "C2/c", "property": "infrared spectrum", "method": {"name": "r²SCAN, from the harmonic vibrations at Γ and the Born charges", "program": "dft", "known_error": "In our tests of r²SCAN on 200 measured infrared and Raman lines of 41 crystals, half of the frequencies were within 1.6% and nine in ten within 7%, soft ones worst, but no intensity was compared with a measurement."}, "notes": ["By symmetry, the optical modes are 9Ag + 12Bg, seen in Raman spectra alone; and 11Au + 13Bu, seen in infrared spectra alone.", "Only a few kinds of bond are examined in naming a mode's motion, so it may also stretch others.", "The lines are at their harmonic, transverse frequencies. Stability away from Γ wasn't calculated. Intensities are areas, averaged over directions and for a mole of the formula as it's written. A relative one has the largest as 100, and is null where symmetry forbids the line. Brackets give the direction of the field that is absorbed. Only the main shares of the kinetic energy are given.", "The values leave out spin–orbit coupling.", "The remaining notes are on the crystal's structure and ground state.", "The gap in r²SCAN is typically 20 to 30% too narrow, by our tests."], "caution": "Some of these results are doubtful; see the notes after them.", "structure": {"cell": {"a": 6.823, "b": 9.149, "c": 7.228, "beta": 113.55}, "sites": [["Sr", "4e", 0, 0.3383, 0.25], ["Sn", "4a", 0, 0, 0], ["Si", "4e", 0, 0.686, 0.25], ["O", "4e", 0, 0.079, 0.25], ["O", "8f", 0.1, 0.2109, 0.6223], ["O", "8f", 0.1796, 0.4239, 0.9085]], "relaxed_in": "r²SCAN", "starting_structure": "a calculated one from the Alexandria database"}, "values": {"infrared_active_lines": 24, "strongest_line_cm-1": 849, "its_intensity_km_per_mol": 949, "total_intensity_km_per_mol": 5680, "highest_polar_longitudinal_frequency_cm-1": 981, "lines": [{"frequency_cm-1": 51, "symmetry": "Bg", "relative_intensity": null, "raman_active": true, "kinetic_energy": "Sr 94%"}, {"frequency_cm-1": 52, "symmetry": "Bu (⊥ b)", "relative_intensity": 6, "raman_active": false, "kinetic_energy": "Sr 66%, Sn 24%"}, {"frequency_cm-1": 99, "symmetry": "Bg", "relative_intensity": null, "raman_active": true, "kinetic_energy": "O 84%"}, {"frequency_cm-1": 140, "symmetry": "Bu (⊥ b)", "relative_intensity": 3, "raman_active": false, "kinetic_energy": "Sn 49%, Sr 31%, O 18%"}, {"frequency_cm-1": 142, "symmetry": "Au (∥ b)", "relative_intensity": 0, "raman_active": false, "kinetic_energy": "Sn 71%, O 17%"}, {"frequency_cm-1": 150, "symmetry": "Ag", "relative_intensity": null, "raman_active": true, "kinetic_energy": "Sr 68%, O 25%"}, {"frequency_cm-1": 161, "symmetry": "Bg", "relative_intensity": null, "raman_active": true, "kinetic_energy": "Sr 89%"}, {"frequency_cm-1": 178, "symmetry": "Bu (⊥ b)", "relative_intensity": 12, "raman_active": false, "kinetic_energy": "Sn 37%, O 32%, Sr 31%"}, {"frequency_cm-1": 209, "symmetry": "Au (∥ b)", "relative_intensity": 0, "raman_active": false, "kinetic_energy": "Sn 44%, Sr 41%"}, {"frequency_cm-1": 216, "symmetry": "Bu (⊥ b)", "relative_intensity": 22, "raman_active": false, "kinetic_energy": "O 49%, Sn 32%, Si 16%", "motion": "shifts SiO₄ groups"}, {"frequency_cm-1": 218, "symmetry": "Bg", "relative_intensity": null, "raman_active": true, "kinetic_energy": "O 92%", "motion": "turns SiO₄ groups"}, {"frequency_cm-1": 238, "symmetry": "Bu (⊥ b)", "relative_intensity": 33, "raman_active": false, "kinetic_energy": "O 59%, Sn 35%"}, {"frequency_cm-1": 251, "symmetry": "Au (∥ b)", "relative_intensity": 4, "raman_active": false, "kinetic_energy": "O 67%, Sn 32%"}, {"frequency_cm-1": 256, "symmetry": "Ag", "relative_intensity": null, "raman_active": true, "kinetic_energy": "O 61%, Sr 30%"}, {"frequency_cm-1": 260, "symmetry": "Bu (⊥ b)", "relative_intensity": 3, "raman_active": false, "kinetic_energy": "O 82%", "motion": "turns SiO₄ groups"}, {"frequency_cm-1": 276, "symmetry": "Bg", "relative_intensity": null, "raman_active": true, "kinetic_energy": "O 79%, Si 20%"}, {"frequency_cm-1": 278, "symmetry": "Bu (⊥ b)", "relative_intensity": 27, "raman_active": false, "kinetic_energy": "O 58%, Sn 20%, Si 18%", "motion": "shifts SiO₄ groups"}, {"frequency_cm-1": 284, "symmetry": "Au (∥ b)", "relative_intensity": 44, "raman_active": false, "kinetic_energy": "Sn 43%, O 36%, Sr 18%"}, {"frequency_cm-1": 295, "symmetry": "Bg", "relative_intensity": null, "raman_active": true, "kinetic_energy": "O 62%, Si 33%", "motion": "shifts SiO₄ groups"}, {"frequency_cm-1": 308, "symmetry": "Ag", "relative_intensity": null, "raman_active": true, "kinetic_energy": "O 87%", "motion": "turns SiO₄ groups"}, {"frequency_cm-1": 312, "symmetry": "Au (∥ b)", "relative_intensity": 10, "raman_active": false, "kinetic_energy": "O 50%, Sn 38%"}, {"frequency_cm-1": 322, "symmetry": "Bg", "relative_intensity": null, "raman_active": true, "kinetic_energy": "O 98%", "motion": "turns SiO₄ groups"}, {"frequency_cm-1": 336, "symmetry": "Bu (⊥ b)", "relative_intensity": 3, "raman_active": false, "kinetic_energy": "O 96%", "motion": "turns SiO₄ groups"}, {"frequency_cm-1": 363, "symmetry": "Ag", "relative_intensity": null, "raman_active": true, "kinetic_energy": "O 98%", "motion": "bends SiO₄ groups"}, {"frequency_cm-1": 412, "symmetry": "Au (∥ b)", "relative_intensity": 8, "raman_active": false, "kinetic_energy": "O 96%", "motion": "bends SiO₄ groups"}, {"frequency_cm-1": 427, "symmetry": "Ag", "relative_intensity": null, "raman_active": true, "kinetic_energy": "O 99%", "motion": "bends SiO₄ groups"}, {"frequency_cm-1": 453, "symmetry": "Au (∥ b)", "relative_intensity": 15, "raman_active": false, "kinetic_energy": "O 89%", "motion": "bends SiO₄ groups"}, {"frequency_cm-1": 476, "symmetry": "Bu (⊥ b)", "relative_intensity": 19, "raman_active": false, "kinetic_energy": "O 66%, Si 32%", "motion": "bends SiO₄ groups"}, {"frequency_cm-1": 487, "symmetry": "Ag", "relative_intensity": null, "raman_active": true, "kinetic_energy": "O 92%"}, {"frequency_cm-1": 512, "symmetry": "Au (∥ b)", "relative_intensity": 15, "raman_active": false, "kinetic_energy": "O 64%, Si 30%", "motion": "bends SiO₄ groups"}, {"frequency_cm-1": 526, "symmetry": "Bg", "relative_intensity": null, "raman_active": true, "kinetic_energy": "O 78%, Si 21%", "motion": "bends SiO₄ groups"}, {"frequency_cm-1": 532, "symmetry": "Bg", "relative_intensity": null, "raman_active": true, "kinetic_energy": "O 81%, Si 19%", "motion": "bends SiO₄ groups"}, {"frequency_cm-1": 538, "symmetry": "Bu (⊥ b)", "relative_intensity": 13, "raman_active": false, "kinetic_energy": "O 71%, Si 24%", "motion": "bends SiO₄ groups"}, {"frequency_cm-1": 539, "symmetry": "Au (∥ b)", "relative_intensity": 13, "raman_active": false, "kinetic_energy": "O 86%"}, {"frequency_cm-1": 552, "symmetry": "Ag", "relative_intensity": null, "raman_active": true, "kinetic_energy": "O 81%, Si 18%", "motion": "bends SiO₄ groups"}, {"frequency_cm-1": 740, "symmetry": "Bg", "relative_intensity": null, "raman_active": true, "kinetic_energy": "O 86%", "motion": "stretches Sn–O"}, {"frequency_cm-1": 810, "symmetry": "Bu (⊥ b)", "relative_intensity": 91, "raman_active": false, "kinetic_energy": "O 84%", "motion": "stretches Sn–O"}, {"frequency_cm-1": 837, "symmetry": "Bg", "relative_intensity": null, "raman_active": true, "kinetic_energy": "O 57%, Si 43%", "motion": "stretches Si–O antisymmetrically"}, {"frequency_cm-1": 846, "symmetry": "Au (∥ b)", "relative_intensity": 23, "raman_active": false, "kinetic_energy": "O 92%", "motion": "stretches Si–O"}, {"frequency_cm-1": 849, "symmetry": "Bu (⊥ b)", "relative_intensity": 100, "raman_active": false, "kinetic_energy": "O 63%, Si 37%", "motion": "stretches Si–O antisymmetrically"}, {"frequency_cm-1": 854, "symmetry": "Ag", "relative_intensity": null, "raman_active": true, "kinetic_energy": "O 81%, Si 19%", "motion": "stretches Si–O"}, {"frequency_cm-1": 865, "symmetry": "Ag", "relative_intensity": null, "raman_active": true, "kinetic_energy": "O 76%, Si 24%", "motion": "stretches Si–O"}, {"frequency_cm-1": 872, "symmetry": "Bu (⊥ b)", "relative_intensity": 46, "raman_active": false, "kinetic_energy": "O 64%, Si 36%", "motion": "stretches Si–O antisymmetrically"}, {"frequency_cm-1": 883, "symmetry": "Au (∥ b)", "relative_intensity": 88, "raman_active": false, "kinetic_energy": "O 62%, Si 38%", "motion": "stretches Si–O antisymmetrically"}, {"frequency_cm-1": 941, "symmetry": "Bg", "relative_intensity": null, "raman_active": true, "kinetic_energy": "O 70%, Si 30%", "motion": "stretches Si–O antisymmetrically"}]}, "ground_state": {"method": "r²SCAN", "program": "dft", "energy_above_hull_meV_per_atom": 7, "magnetic_order": "none"}, "notes_on_the_results": {"notes": ["The second strongest line, at 810 cm⁻¹, is 91% as strong as the strongest, so a small error could make them change places.", "The Born charges, as means over directions and each element's atoms, are 2.50 for Sr, 4.16 for Sn, 3.26 for Si and −1.98 for O. A line's dipole needn't follow from the mean Born charges, since their principal values run from −2.95 to −1.29 for O."]}, "run_times": {"this_property": ["r²SCAN DFPT Γ-point phonons, permittivity and Born charges with their ground state (16 atoms, 48 k-points, further k-points of its own for the field's response): 31 s on 16 vCPUs (AMD EPYC)."]}}